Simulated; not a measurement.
{"material": "Y₅Ge₃ on AlGaAs₂(001)", "family": "metallic compounds on III–V and II–VI semiconductors", "design": {"semiconductor": "AlGaAs2", "face": "(001)", "contact": "Y5Ge3"}, "name": "Y₅Ge₃ on AlGaAs₂(001)", "semiconductor": "AlGaAs2", "semiconductor_face": "(001)", "contact": "Y5Ge3", "contact_structure": "Mn₅Si₃ type", "contact_space_group": "P6_3/mcm", "spin": "none, so any magnetic order is left out", "terminating_element": null, "segregated_element": null, "method": "Periodic cells of alternating semiconductor and contact, each with two interfaces and its own orientation of the contact, which takes the strain. The learned potential PET-MAD chose each cell's endings and arrangement. Our DFT code then relaxed all but the semiconductor's middle in r²SCAN (PAW, 480 eV). A barrier joins r²SCAN's Fermi level to the bulk's HSE06 band edges through the electrostatic potential in that middle, with spin–orbit coupling in the valence edge. It and the interface energy are means of the cell's two interfaces. The interface energy is against the bulk semiconductor and the strained contact, whose strain energy is the learned potential's, at the chemical potentials given, which are in the middle of any range that is left free, and against the pure element for any added atoms. That with no reservoir has each cell at the potentials that favour it least, of those that the two crystals allow with the difference between the two mixed elements held as given. A relaxation has settled once its forces are under 0.12 eV/Å and the next step promises under 0.03 eV, or once they are under 0.35 eV/Å and two steps have gained under 0.03 eV.", "check_against_measurements": {"summary": "This method failed its comparison with measurements on such contacts. Against 47 published barriers of cleanly laid contacts on III–V crystals, nearly all pure metals and two on an antimony-covered face, it was 0.30 eV off (root mean square), and 0.19 eV too low on average. The difference between two contacts on one crystal was 0.22 eV off, which is worse than the 0.17 eV of predicting none, though the difference between two semiconductors under one metal did beat that. These compounds, the ordered alloys and interface energies are unchecked. So these values are this method's, and aren't known to be a real contact's.", "properties": {}}, "notes": ["arsenic's chemical potential is against its layers as r²SCAN relaxed them, which lie much further apart than in grey arsenic", "every interface is clean and at 0 K; the search lets the outer 3 to 4 Å of each crystal mix, which for a reactive metal can take up most or all of the contact, as that may be only 11 Å thick", "the search is short and can miss the lowest arrangement, and the barriers have no image lowering or band bending", "the k-mesh is shifted to leave out the zone's centre, so states at a band's very edge aren't sampled; a negative barrier means that the Fermi level lies in the band, and its size is rough", "VASP supplied the band edges' small steps from the k-mesh to the true extrema, and the spin–orbit shift", "the two mixed elements' chemical potentials differ as the energies of formation of AlAs and GaAs do, or as nearly as the contact allows", "AlGaAs₂ is an ordered crystal, which stands for the alloy with equal parts", "a parent compound's calculated gap is 0.2 to 0.4 eV too narrow, so this crystal's is probably narrower than the real alloy's"], "caution": "Some of these results are doubtful; see the notes after them.", "electron_barrier_eV": 0.39, "hole_barrier_eV": 1.35, "hse06_band_gap_eV": 1.74, "interface_energy_J_per_m2": -0.78, "interface_energy_with_no_reservoir_J_per_m2": 0.38, "values_are": "means over the cells", "cells_without_a_result": 0, "barrier_standard_error_eV": 0.15, "barrier_standard_error_is": "from the difference between a cell's two interfaces", "chemical_potentials_against_the_elements_eV": {"Al": -0.79, "Ga": -0.45, "As": -0.45, "Y": -0.76, "Ge": -1.27}, "cells": [{"contact_face": "(10-10)", "contact_strains_percent": [-5.5, -6.5], "area_angstrom2": 96.7, "formula": "Al23As54Ga24Ge16Y41", "electron_barrier_eV": 0.39, "hole_barrier_eV": 1.35, "interface_energy_J_per_m2": -0.78, "rough_electron_barriers_at_the_semiconductors_upper_and_lower_faces_from_the_field_in_its_middle_eV": [0.54, 0.23], "k_mesh": [4, 2, 1], "largest_force_eV_per_angstrom": 0.103, "relaxation_settled": true, "thickest_mixed_layer_angstrom": 5.0, "contact_atoms": 57, "contact_atoms_over_3.6_angstrom_from_the_semiconductors": 26, "structure_from_the_learned_potential": {"lattice_angstrom": [[8.029, 0.0, 0.0], [0.0, 12.044, 0.0], [-2.532, -4.226, 38.704]], "species": ["Ge", "Ge", "Ge", "Y", "Y", "Y", "Ge", "Y", "As", "Y", "As", "Y", "Y", "As", "Y", "As", "As", "Y", "Y", "As", "Al", "Al", "Al", "Al", "Y", "Al", "As", "As", "As", "As", "As", "As", "Ga", "Ga", "Ga", "Ga", "Ga", "Ga", "As", "As", "As", "As", "As", "As", "Al", "Al", "Al", "Al", "Al", "Al", "As", "As", "As", "As", "As", "As", "Ga", "Ga", "Ga", "Ga", "Ga", "Ga", "As", "As", "As", "As", "As", "As", "Al", "Al", "Al", "Al", "Al", "Al", "As", "As", "As", "As", "As", "As", "Ga", "Ga", "Ga", "Ga", "Ga", "Ga", "As", "As", "As", "As", "As", "As", "Al", "Al", "Al", "Al", "Al", "Al", "As", "As", "As", "As", "As", "As", "Ga", "Ga", "Ga", "Y", "Ga", "Ga", "Y", "Y", "Y", "Ga", "As", "As", "As", "Y", "Y", "As", "As", "Y", "Y", "Y", "Y", "As", "Y", "Y", "Ge", "Y", "Ge", "Y", "Ge", "Ge", "Y", "Y", "Y", "Y", "Y", "Y", "Y", "Y", "Ge", "Ge", "Ge", "Ge", "Ge", "Ge", "Ge", "Ge", "Y", "Y", "Y", "Y", "Y", "Y", "Y", "Y"], "cartesian_positions_angstrom": [[7.359, 2.363, -15.166], [0.782, 11.125, -15.227], [7.382, 8.063, -15.053], [2.216, 8.634, -14.963], [5.989, 11.553, -14.946], [6.163, 5.172, -14.902], [0.971, 5.879, -14.866], [2.089, 1.582, -14.764], [3.638, 3.852, -14.429], [3.488, 6.246, -12.82], [6.055, 0.744, -12.299], [-0.018, 6.918, -12.374], [7.96, 2.913, -12.323], [2.198, 8.754, -12.126], [0.142, 10.701, -12.174], [5.982, 4.941, -11.91], [1.981, 0.854, -11.85], [4.141, 2.758, -11.838], [4.052, 10.808, -11.409], [6.033, 8.69, -11.289], [1.866, 4.987, -10.544], [5.957, 6.492, -9.97], [6.046, 0.796, -9.812], [1.876, 2.346, -9.78], [2.041, 8.053, -9.431], [6.142, 10.235, -9.323], [0.023, 6.042, -8.715], [3.918, 5.993, -8.708], [4.06, 1.994, -8.676], [7.882, 1.944, -8.543], [0.309, 10.096, -8.466], [3.891, 10.046, -8.478], [7.965, 4.029, -7.163], [4.037, 4.002, -7.167], [8.017, 8.04, -7.08], [0.07, 0.009, -7.007], [3.98, 0.024, -7.085], [4.048, 7.97, -7.072], [6.022, -0.002, -5.691], [6.003, 4.037, -5.7], [6.034, 8.011, -5.685], [2.044, 0.027, -5.616], [1.992, 4.01, -5.764], [2.014, 8.005, -5.668], [6.022, 10.037, -4.256], [6.022, 2.007, -4.256], [6.022, 6.022, -4.256], [2.007, 10.037, -4.256], [2.007, 2.007, -4.256], [2.007, 6.022, -4.256], [0.0, 10.037, -2.844], [0.0, 2.007, -2.844], [0.0, 6.022, -2.844], [4.015, 10.037, -2.844], [4.015, 2.007, -2.844], [4.015, 6.022, -2.844], [0.0, 0.0, -1.422], [8.029, 4.015, -1.422], [8.029, 8.029, -1.422], [4.015, 12.044, -1.422], [4.015, 4.015, -1.422], [4.015, 8.029, -1.422], [6.022, 0.0, 0.0], [6.022, 4.015, 0.0], [6.022, 8.029, 0.0], [2.007, 0.0, 0.0], [2.007, 4.015, 0.0], [2.007, 8.029, 0.0], [6.022, 10.037, 1.411], [6.022, 2.007, 1.411], [6.022, 6.022, 1.411], [2.007, 10.037, 1.411], [2.007, 2.007, 1.411], [2.007, 6.022, 1.411], [0.0, 10.037, 2.822], [0.0, 2.007, 2.822], [0.0, 6.022, 2.822], [4.015, 10.037, 2.822], [4.015, 2.007, 2.822], [4.015, 6.022, 2.822], [0.0, 0.0, 4.245], [8.029, 4.015, 4.245], [8.029, 8.029, 4.245], [4.015, 12.044, 4.245], [4.015, 4.015, 4.245], [4.015, 8.029, 4.245], [6.021, 0.081, 5.657], [6.025, 3.951, 5.651], [6.017, 8.046, 5.703], [2.015, -0.032, 5.684], [2.002, 3.984, 5.696], [2.01, 8.024, 5.676], [6.037, 10.143, 7.018], [5.965, 5.945, 7.004], [1.988, 6.026, 7.062], [1.998, 10.007, 7.096], [2.039, 1.95, 7.115], [6.039, 2.021, 7.184], [4.042, 10.17, 8.488], [8.012, 10.164, 8.505], [7.959, 5.839, 8.462], [4.002, 5.815, 8.549], [4.006, 2.183, 8.647], [0.073, 2.024, 8.682], [4.458, 7.97, 9.52], [7.408, 8.076, 9.566], [0.963, -0.006, 9.982], [1.934, 4.029, 9.979], [3.566, 0.192, 10.154], [1.075, 7.023, 11.022], [6.108, 1.872, 10.912], [6.107, 5.804, 10.882], [5.637, 10.107, 10.975], [3.362, 7.725, 11.776], [8.015, 3.591, 11.981], [7.805, 11.666, 12.22], [4.011, 3.783, 12.396], [1.098, 9.228, 13.24], [3.084, 0.973, 13.25], [3.824, 10.077, 13.258], [7.277, 6.951, 13.271], [1.754, 5.402, 13.359], [6.443, 4.134, 14.154], [4.679, 7.395, 14.293], [6.206, 10.937, 14.439], [5.355, 1.572, 14.946], [3.527, 3.869, 15.953], [7.911, 1.255, 15.974], [0.481, 10.146, 16.055], [3.324, 10.163, 16.113], [2.453, 7.064, 15.995], [7.629, 7.164, 16.062], [0.671, 4.194, 16.067], [2.56, 1.011, 16.252], [4.575, 7.033, 17.85], [4.672, 0.985, 17.964], [6.526, 10.033, 17.998], [6.633, 4.104, 17.922], [1.482, 11.598, 18.761], [1.61, 5.584, 18.631], [1.604, 8.58, 18.692], [1.649, 2.566, 18.698], [7.126, 7.083, 18.978], [7.187, 1.138, 19.002], [3.99, 10.169, 19.086], [4.065, 4.051, 18.908], [8.022, 9.991, 20.767], [8.088, 4.104, 20.74], [3.099, 7.065, 20.773], [3.149, 1.032, 20.813], [5.492, 8.589, 21.094], [5.609, 2.584, 21.052], [5.715, 11.626, 21.156], [5.525, 5.546, 21.022], [0.508, 7.045, 21.723], [0.588, 1.169, 21.928], [2.503, 10.185, 21.945], [2.61, 4.056, 21.883]]}, "structure_relaxed_in_r2scan": {"lattice_angstrom": [[8.029, 0.0, 0.0], [0.0, 12.044, 0.0], [-2.516, -4.18, 38.701]], "species": ["Ge", "Ge", "Ge", "Y", "Y", "Y", "Ge", "Y", "As", "Y", "As", "Y", "Y", "As", "Y", "As", "As", "Y", "Y", "As", "Al", "Al", "Al", "Al", "Y", "Al", "As", "As", "As", "As", "As", "As", "Ga", "Ga", "Ga", "Ga", "Ga", "Ga", "As", "As", "As", "As", "As", "As", "Al", "Al", "Al", "Al", "Al", "Al", "As", "As", "As", "As", "As", "As", "Ga", "Ga", "Ga", "Ga", "Ga", "Ga", "As", "As", "As", "As", "As", "As", "Al", "Al", "Al", "Al", "Al", "Al", "As", "As", "As", "As", "As", "As", "Ga", "Ga", "Ga", "Ga", "Ga", "Ga", "As", "As", "As", "As", "As", "As", "Al", "Al", "Al", "Al", "Al", "Al", "As", "As", "As", "As", "As", "As", "Ga", "Ga", "Ga", "Y", "Ga", "Ga", "Y", "Y", "Y", "Ga", "As", "As", "As", "Y", "Y", "As", "As", "Y", "Y", "Y", "Y", "As", "Y", "Y", "Ge", "Y", "Ge", "Y", "Ge", "Ge", "Y", "Y", "Y", "Y", "Y", "Y", "Y", "Y", "Ge", "Ge", "Ge", "Ge", "Ge", "Ge", "Ge", "Ge", "Y", "Y", "Y", "Y", "Y", "Y", "Y", "Y"], "cartesian_positions_angstrom": [[7.373, 2.371, -15.197], [0.754, 11.109, -15.23], [7.337, 8.014, -14.987], [2.184, 8.617, -14.948], [5.974, 11.618, -14.931], [6.143, 5.144, -14.911], [0.947, 5.877, -14.827], [2.093, 1.546, -14.789], [3.649, 3.819, -14.455], [3.484, 6.208, -12.806], [6.073, 0.791, -12.276], [-0.024, 6.88, -12.328], [7.986, 2.95, -12.385], [2.198, 8.739, -12.109], [0.11, 10.679, -12.223], [5.968, 4.928, -11.892], [1.977, 0.828, -11.853], [4.123, 2.77, -11.838], [4.05, 10.808, -11.502], [6.031, 8.681, -11.266], [1.858, 4.905, -10.582], [5.949, 6.494, -9.956], [6.041, 0.805, -9.807], [1.874, 2.3, -9.802], [2.045, 8.067, -9.433], [6.139, 10.217, -9.338], [0.035, 6.03, -8.723], [3.911, 6.017, -8.681], [4.061, 1.983, -8.653], [7.889, 1.935, -8.525], [0.293, 10.088, -8.433], [3.893, 10.044, -8.466], [7.966, 4.032, -7.176], [4.039, 4.005, -7.183], [8.014, 8.017, -7.073], [0.074, 0.008, -7.005], [3.977, 0.019, -7.101], [4.058, 7.97, -7.054], [6.018, -0.001, -5.68], [6.003, 4.035, -5.694], [6.038, 8.02, -5.652], [2.048, 0.021, -5.604], [1.992, 4.016, -5.749], [2.015, 8.013, -5.648], [6.022, 10.037, -4.256], [6.022, 2.007, -4.256], [6.022, 6.022, -4.256], [2.007, 10.037, -4.256], [2.007, 2.007, -4.256], [2.007, 6.022, -4.256], [0.0, 10.037, -2.844], [0.0, 2.007, -2.844], [0.0, 6.022, -2.844], [4.015, 10.037, -2.844], [4.015, 2.007, -2.844], [4.015, 6.022, -2.844], [0.0, 0.0, -1.422], [8.029, 4.015, -1.422], [8.029, 8.029, -1.422], [4.015, 12.044, -1.422], [4.015, 4.015, -1.422], [4.015, 8.029, -1.422], [6.022, 0.0, 0.0], [6.022, 4.015, 0.0], [6.022, 8.029, 0.0], [2.007, 0.0, 0.0], [2.007, 4.015, 0.0], [2.007, 8.029, 0.0], [6.022, 10.037, 1.411], [6.022, 2.007, 1.411], [6.022, 6.022, 1.411], [2.007, 10.037, 1.411], [2.007, 2.007, 1.411], [2.007, 6.022, 1.411], [0.0, 10.037, 2.822], [0.0, 2.007, 2.822], [0.0, 6.022, 2.822], [4.015, 10.037, 2.822], [4.015, 2.007, 2.822], [4.015, 6.022, 2.822], [0.0, 0.0, 4.245], [8.029, 4.015, 4.245], [8.029, 8.029, 4.245], [4.015, 12.044, 4.245], [4.015, 4.015, 4.245], [4.015, 8.029, 4.245], [6.022, 0.076, 5.645], [6.024, 3.931, 5.629], [6.016, 8.041, 5.685], [2.011, -0.02, 5.673], [1.999, 3.986, 5.687], [2.008, 8.023, 5.658], [6.029, 10.136, 7.022], [5.978, 5.929, 6.981], [1.974, 6.034, 7.073], [1.989, 10.007, 7.087], [2.034, 1.957, 7.137], [6.046, 2.008, 7.199], [4.029, 10.181, 8.456], [8.002, 10.146, 8.49], [7.934, 5.825, 8.439], [4.024, 5.797, 8.487], [4.012, 2.157, 8.632], [0.07, 2.0, 8.682], [4.388, 7.957, 9.487], [7.413, 8.035, 9.546], [0.967, -0.041, 9.977], [1.942, 4.071, 10.006], [3.573, 0.176, 10.119], [1.081, 7.029, 11.032], [6.126, 1.864, 11.037], [6.059, 5.78, 10.953], [5.632, 10.07, 10.977], [3.374, 7.631, 11.767], [8.045, 3.605, 11.995], [7.82, 11.645, 12.199], [4.018, 3.754, 12.364], [1.175, 9.19, 13.304], [3.051, 0.942, 13.267], [3.855, 10.116, 13.234], [7.257, 6.964, 13.278], [1.77, 5.447, 13.386], [6.463, 4.139, 14.191], [4.668, 7.454, 14.311], [6.274, 10.846, 14.468], [5.333, 1.5, 14.896], [3.541, 3.861, 15.939], [7.872, 1.256, 16.015], [0.56, 10.14, 16.085], [3.391, 10.246, 16.092], [2.418, 7.141, 15.967], [7.6, 7.166, 16.086], [0.684, 4.2, 16.052], [2.542, 1.054, 16.269], [4.543, 7.07, 17.874], [4.682, 1.026, 17.961], [6.571, 10.044, 17.99], [6.67, 4.149, 17.962], [1.49, 11.62, 18.755], [1.622, 5.604, 18.633], [1.63, 8.608, 18.639], [1.654, 2.584, 18.684], [7.125, 7.114, 18.971], [7.196, 1.153, 19.009], [4.008, 10.184, 19.052], [4.07, 4.077, 18.896], [8.036, 10.0, 20.776], [8.104, 4.118, 20.775], [3.104, 7.08, 20.746], [3.147, 1.067, 20.82], [5.478, 8.614, 21.096], [5.614, 2.602, 21.06], [5.732, 11.648, 21.114], [5.526, 5.567, 21.029], [0.504, 7.064, 21.716], [0.556, 1.195, 21.92], [2.528, 10.225, 21.92], [2.658, 4.066, 21.872]]}}], "notes_on_the_results": {"notes": ["in cell 1 the two interfaces together are rich in the semiconductor's anions, as the search could choose among a face's endings and add atoms; a real contact with fewer to draw on could have another barrier", "in its cell the two crystals have mixed, so the interface isn't abrupt: the barrier there is that of the mixed layer found, and not of the contact's own crystal and face, and the interface energy includes the heat of that reaction, as far as this thin cell and short search let it go", "the search could add or remove atoms at the chemical potentials given, as if from a reservoir, and the interface energy includes what that gained; had the two crystals been their only source, with pure elements left over or the alloy's proportions shifted, the same cells would give 0.38 J/m², or less if those elements reacted in turn", "along (001) this ordered alloy is a stack of pure planes, and the search tried only three of each face's four endings, so which parent compound's layer meets the contact, and a surplus of up to a plane, may come from that limit or from only a slight preference"]}, "run_times": ["structure search with the learned potential PET-MAD (158 atoms): 609 s on 16 vCPUs (Intel Xeon).", "r²SCAN relaxation in our DFT code (158 atoms): 326 s on 16 vCPUs (Intel Xeon).", "r²SCAN single point in our DFT code (158 atoms): 310 s on 60 vCPUs (Intel Xeon)."]}